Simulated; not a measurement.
{"material": "amorphous SiO₂/largely crystalline HfO₂ with an oxide layer of 75% Ta and 25% Be", "family": "dipole layers between amorphous silica and largely crystalline hafnia", "design": {"dopant": "Ta", "codopant": "Be", "share": 25}, "added_cations_1e14_per_cm2": {"Be": 1.81, "Ta": 5.44}, "method": "Learned potentials made this structure. NEP89 quenched the two films, and PET-MAD relaxed them, and then, with every mass set to 25 u, melted the middle of the stack at 5000 K, held it at 3200 K for 4.5 ps, cooled it to 1400 K in 9 ps and then to 100 K, and relaxed it. r²SCAN at 500 eV (PAW, Γ point, dipole correction) then relaxed it for up to 12 steps, towards 0.12 eV/Å. Atoms tagged 0 stayed where the potentials put them, and those tagged 2 moved as one body. The undoped stacks' and crystalline oxides' values were calculated beforehand in the DFT code, with the same PAW files. A threshold shift is the vacuum step of a blank, which is the same stack with a layer of HfO₂, less this stack's.", "check_against_measurements": "This method missed its check: for six elements, differences between mean shifts were 0.32 V off, where 0.25 was allowed and predicting no change gives 0.44. That supports a large change's direction, and not its size. The other quantities are unchecked. No measured shift was compared for Be.", "limits": "There is no silicon channel, gate metal or fixed charge, and the layer was put at the interface by hand. The potentials have no explicit long-range electrostatics. PET-MAD's energies favour large dipoles more than r²SCAN's do, so it probably exaggerates differences between layers. The slab's free faces can set its gap. The melt's height is fixed by an assumed volume for each oxide, which the added thickness mostly repeats.", "note": "This is one small glass. Its step scatters from glass to glass by 0.6 to 1.2 V, depending on the layer, so only the mean of many is a prediction. A state's shares are as the DFT code divides it among the atoms, and another division would give other shares.", "zero_of_the_shifts": "The blank only adds HfO₂ to HfO₂, which should shift nothing, yet its vacuum step lies 0.26 ± 0.05 V from that of the stack with no layer, for an unknown cause. So the zero of these shifts is unsure by about that much, and those from the blank were mostly more negative than the measured ones. This layer's mean shift is negative from the blank and positive from the stack with no layer, so the calculation doesn't show which way it moves a threshold.", "threshold_shift_of_all_cells_V": {"mean": -0.051, "standard_error": 0.069, "cells": 128, "mean_from_the_stack_with_no_layer": 0.214}, "r2SCAN": {"vacuum_step_hafnia_less_silica_eV": -1.585, "slab_gap_eV": 3.891, "highest_filled_state_shares": {"O": 0.95, "Si": 0.0, "Hf": 0.03, "Ta": 0.02, "Be": 0.0}, "lowest_empty_state_shares": {"O": 0.35, "Si": 0.01, "Hf": 0.12, "Ta": 0.52, "Be": 0.0}, "threshold_shift_V": -0.24, "largest_force_left_eV_per_angstrom": 0.118, "dopants": {"Be": {"effective_coordination_number": 3.49, "oxygen_bond_angstrom": 1.586, "share_of_its_oxygens_on_Si": 0.57, "share_of_its_oxygens_on_Hf": 1.0}, "Ta": {"effective_coordination_number": 4.79, "oxygen_bond_angstrom": 1.924, "share_of_its_oxygens_on_Si": 0.23, "share_of_its_oxygens_on_Hf": 0.65}}, "Si_O_Si_bridges": 42, "oxygens_on_one_Si": 12, "O_O_bonds": 0}, "structure_from_the_learned_potentials": {"cell_angstrom": [10.5, 10.5, 29.0], "elements": "O Si O O O O O O Si Si O O O Si O O O Si O O Si O O O Si Si O Si Si Si Si O O O O O O Si Si O Si O Si O O O O O Si Si O O O Si O O O Si O O Si O Si O O Si Si O O O O O Hf O O O Hf O O O O O O O O O Hf O Hf O O O O O O O Hf O O O O O Hf O Hf O O O Hf O Hf Hf Hf O O O Hf O Hf Hf O O O Hf Hf O Hf O Hf O O Hf O O O Hf O Hf Hf Hf O Hf O O O Ta O Ta O Be O Be O O Ta O O O Ta O O O O Ta O O Ta O O", "tags": "1100001100011111010100011011000110001000100101011100010010010101011010002121112222112222121221221112211112122222121211112112212221221111121221111111111111111111111111111", "positions_angstrom": [[9.715, 4.017, 11.999], [0.786, 1.152, 9.283], [7.84, 9.416, 5.653], [8.157, 5.403, 7.442], [1.144, 0.239, 5.899], [3.814, 4.537, 5.64], [6.822, 9.061, 10.414], [6.409, 0.964, 9.796], [5.002, 1.686, 6.175], [2.759, 5.348, 6.602], [5.724, 2.92, 5.429], [4.297, 9.735, 9.66], [2.146, 8.168, 10.547], [2.922, 9.611, 10.494], [8.401, 6.266, 12.003], [5.922, 10.357, 12.552], [7.448, 3.324, 8.95], [9.563, 5.45, 11.262], [1.737, 1.59, 8.021], [3.217, 9.909, 12.036], [8.158, 5.497, 5.814], [0.932, 2.723, 5.701], [3.029, 6.828, 6.021], [9.26, 5.122, 9.718], [0.666, 7.982, 11.223], [9.995, 9.21, 8.705], [10.028, 8.592, 10.204], [0.381, 2.897, 11.91], [6.322, 9.556, 6.219], [4.019, 7.942, 6.637], [8.679, 4.283, 8.492], [5.332, 5.739, 9.982], [0.381, 6.392, 11.346], [1.177, 5.092, 6.501], [6.14, 9.698, 7.836], [0.122, 8.522, 5.656], [0.144, 1.788, 13.069], [4.744, 5.787, 8.499], [5.435, 4.437, 5.884], [9.903, 0.354, 8.754], [5.197, 4.578, 11.134], [5.652, 0.36, 5.558], [0.051, 3.935, 6.279], [3.836, 4.893, 11.915], [9.838, 3.474, 7.674], [5.207, 3.208, 10.236], [8.956, 8.503, 7.692], [1.776, 0.169, 10.086], [0.899, 1.204, 14.393], [6.116, 2.401, 9.129], [4.578, 7.365, 8.073], [5.369, 8.294, 5.805], [9.338, 4.465, 5.325], [6.884, 9.199, 12.041], [8.583, 6.984, 5.414], [2.973, 9.179, 6.546], [0.388, 2.293, 10.384], [1.333, 9.26, 6.503], [5.412, 1.902, 7.72], [1.729, 3.67, 12.3], [9.041, 8.372, 6.07], [6.316, 4.759, 12.301], [1.845, 1.586, 6.402], [6.132, 7.789, 12.574], [5.596, 4.886, 7.446], [2.72, 4.696, 13.053], [5.901, 9.968, 9.414], [3.397, 1.702, 5.992], [0.656, 8.737, 12.716], [3.217, 5.222, 8.185], [0.969, 8.95, 8.06], [6.674, 5.241, 5.185], [6.476, 7.616, 23.389], [9.63, 0.823, 17.793], [10.432, 5.877, 23.762], [4.27, 7.637, 18.189], [5.594, 7.546, 19.745], [9.18, 2.368, 20.058], [2.374, 9.373, 23.809], [5.179, 9.364, 23.758], [2.693, 4.118, 21.985], [10.473, 4.129, 21.799], [1.659, 10.362, 18.831], [4.286, 2.318, 20.17], [2.375, 5.867, 23.803], [7.949, 0.619, 21.998], [6.475, 0.616, 23.385], [7.621, 9.369, 23.815], [2.852, 6.091, 18.35], [10.48, 0.62, 21.802], [4.134, 9.446, 20.12], [10.425, 2.38, 23.753], [2.699, 0.618, 21.994], [1.221, 2.496, 19.764], [5.23, 7.61, 21.8], [7.951, 7.623, 22.004], [9.367, 8.725, 14.399], [4.843, 1.723, 14.358], [6.911, 2.264, 16.412], [5.222, 4.115, 21.792], [2.369, 2.372, 23.804], [7.865, 5.33, 16.634], [5.459, 0.649, 19.673], [5.112, 5.023, 17.724], [9.858, 5.748, 16.904], [10.481, 7.634, 21.809], [8.309, 9.264, 12.798], [7.945, 4.124, 21.992], [3.813, 5.867, 22.276], [7.616, 2.369, 23.804], [9.063, 5.873, 22.288], [1.225, 4.121, 23.382], [4.374, 10.391, 13.746], [5.228, 0.612, 21.797], [9.447, 7.563, 17.966], [5.178, 5.86, 23.754], [5.278, 4.175, 19.683], [0.28, 7.49, 15.384], [0.017, 7.488, 19.666], [8.076, 9.181, 18.274], [5.174, 2.368, 23.751], [3.218, 4.022, 14.444], [0.703, 4.8, 15.873], [1.231, 7.623, 23.392], [1.226, 0.622, 23.387], [7.109, 0.487, 18.349], [3.814, 9.368, 22.281], [7.621, 5.866, 23.813], [9.059, 2.373, 22.279], [9.457, 3.905, 17.932], [10.431, 9.381, 23.773], [3.809, 2.369, 22.274], [6.743, 7.685, 17.694], [2.997, 6.1, 16.262], [3.832, 5.761, 20.112], [0.018, 4.041, 19.654], [6.597, 2.743, 19.274], [6.471, 4.117, 23.381], [0.19, 0.852, 19.658], [9.067, 9.373, 22.293], [2.7, 7.621, 21.997], [8.078, 2.31, 18.053], [8.261, 7.052, 14.506], [3.088, 8.585, 14.078], [3.813, 2.485, 16.615], [6.243, 6.127, 16.723], [10.335, 0.126, 15.029], [6.966, 6.318, 13.274], [5.81, 6.104, 14.895], [2.06, 9.485, 13.098], [9.497, 5.843, 20.267], [9.62, 0.111, 16.397], [0.729, 5.769, 18.521], [4.424, 0.274, 17.947], [2.345, 3.714, 16.114], [5.15, 10.054, 15.564], [2.134, 6.118, 13.58], [2.493, 4.147, 17.965], [3.094, 9.322, 18.253], [9.507, 9.365, 19.925], [1.231, 2.246, 15.582], [2.44, 8.727, 16.62], [8.598, 9.459, 16.213], [5.236, 1.379, 16.143], [6.744, 9.142, 19.872], [2.198, 0.378, 13.963], [2.158, 7.325, 15.092], [1.948, 7.808, 19.204], [6.471, 5.793, 19.903]]}, "structure_after_r2SCAN": {"cell_angstrom": [10.5, 10.5, 29.0], "elements": "O Si O O O O O O Si Si O O O Si O O O Si O O Si O O O Si Si O Si Si Si Si O O O O O O Si Si O Si O Si O O O O O Si Si O O O Si O O O Si O O Si O Si O O Si Si O O O O O Hf O O O Hf O O O O O O O O O Hf O Hf O O O O O O O Hf O O O O O Hf O Hf O O O Hf O Hf Hf Hf O O O Hf O Hf Hf O O O Hf Hf O Hf O Hf O O Hf O O O Hf O Hf Hf Hf O Hf O O O Ta O Ta O Be O Be O O Ta O O O Ta O O O O Ta O O Ta O O", "tags": "1100001100011111010100011011000110001000100101011100010010010101011010002121112222112222121221221112211112122222121211112112212221221111121221111111111111111111111111111", "positions_angstrom": [[9.907, 3.987, 12.053], [0.78, 1.132, 9.255], [7.84, 9.416, 5.653], [8.157, 5.403, 7.442], [1.144, 0.239, 5.899], [3.814, 4.537, 5.64], [6.789, 8.918, 10.311], [6.49, 0.912, 9.776], [5.002, 1.686, 6.175], [2.759, 5.348, 6.602], [5.724, 2.92, 5.429], [4.298, 9.788, 9.62], [2.184, 8.143, 10.405], [2.922, 9.603, 10.432], [8.614, 6.23, 12.104], [5.952, 10.111, 12.488], [7.448, 3.324, 8.95], [9.681, 5.382, 11.264], [1.737, 1.59, 8.021], [3.203, 9.821, 11.983], [8.158, 5.497, 5.814], [0.932, 2.723, 5.701], [3.029, 6.828, 6.021], [9.216, 5.061, 9.766], [0.728, 7.89, 11.098], [9.995, 9.21, 8.705], [10.042, 8.553, 10.182], [0.49, 2.811, 11.808], [6.322, 9.556, 6.219], [4.019, 7.942, 6.637], [8.679, 4.283, 8.492], [5.329, 5.68, 9.98], [0.504, 6.297, 11.147], [1.177, 5.092, 6.501], [6.14, 9.698, 7.836], [0.122, 8.522, 5.656], [0.353, 1.709, 12.984], [4.744, 5.787, 8.499], [5.435, 4.437, 5.884], [9.903, 0.354, 8.754], [5.32, 4.474, 11.086], [5.652, 0.36, 5.558], [0.051, 3.935, 6.279], [4.097, 4.745, 12.065], [9.838, 3.474, 7.674], [5.22, 3.116, 10.207], [8.956, 8.503, 7.692], [1.773, 0.177, 10.085], [0.911, 0.949, 14.307], [6.157, 2.345, 9.109], [4.578, 7.365, 8.073], [5.369, 8.294, 5.805], [9.338, 4.465, 5.325], [6.875, 8.948, 11.934], [8.583, 6.984, 5.414], [2.973, 9.179, 6.546], [0.276, 2.252, 10.303], [1.333, 9.26, 6.503], [5.412, 1.902, 7.72], [1.938, 3.498, 11.863], [9.041, 8.372, 6.07], [6.58, 4.594, 12.119], [1.845, 1.586, 6.402], [6.188, 7.516, 12.47], [5.596, 4.886, 7.446], [2.767, 4.425, 12.884], [5.909, 9.941, 9.4], [3.397, 1.702, 5.992], [0.715, 8.55, 12.631], [3.217, 5.222, 8.185], [0.969, 8.95, 8.06], [6.674, 5.241, 5.185], [6.345, 7.359, 23.007], [9.301, 0.527, 17.471], [10.301, 5.621, 23.381], [4.134, 7.371, 17.863], [5.469, 7.402, 19.382], [9.035, 2.122, 19.669], [2.243, 9.117, 23.428], [5.048, 9.108, 23.377], [2.561, 3.862, 21.604], [10.342, 3.872, 21.417], [1.35, 10.063, 18.356], [4.107, 2.086, 19.803], [2.243, 5.611, 23.422], [7.817, 0.362, 21.616], [6.343, 0.36, 23.004], [7.489, 9.113, 23.434], [2.663, 5.904, 18.054], [10.348, 0.364, 21.42], [3.964, 9.173, 19.76], [10.293, 2.124, 23.371], [2.567, 0.362, 21.613], [1.076, 2.152, 19.473], [5.098, 7.354, 21.419], [7.82, 7.367, 21.623], [9.382, 8.461, 14.202], [4.782, 1.525, 14.248], [6.828, 2.249, 16.061], [5.091, 3.858, 21.411], [2.237, 2.116, 23.423], [7.647, 5.028, 16.626], [5.281, 0.442, 19.293], [4.798, 4.708, 17.411], [9.653, 5.599, 16.416], [10.35, 7.378, 21.428], [8.321, 8.968, 12.635], [7.814, 3.868, 21.611], [3.681, 5.611, 21.894], [7.484, 2.113, 23.422], [8.932, 5.617, 21.907], [1.094, 3.865, 23.001], [4.402, 10.192, 13.679], [5.096, 0.355, 21.416], [9.212, 7.426, 17.58], [5.046, 5.604, 23.373], [5.087, 3.916, 19.313], [0.262, 7.215, 15.138], [-0.189, 7.267, 19.259], [7.891, 9.051, 17.877], [5.042, 2.112, 23.37], [2.983, 3.607, 14.254], [0.544, 4.501, 15.561], [1.099, 7.367, 23.011], [1.094, 0.366, 23.005], [6.697, 0.327, 17.718], [3.683, 9.112, 21.899], [7.489, 5.61, 23.432], [8.927, 2.117, 21.897], [9.432, 3.614, 17.546], [10.299, 9.125, 23.392], [3.678, 2.112, 21.893], [6.576, 7.538, 17.396], [2.871, 5.71, 15.99], [3.651, 5.494, 19.776], [0.055, 3.82, 19.175], [6.437, 2.484, 18.955], [6.339, 3.861, 22.999], [-0.031, 0.599, 19.323], [8.936, 9.117, 21.911], [2.568, 7.364, 21.616], [7.953, 2.173, 17.717], [8.342, 6.665, 14.611], [3.153, 8.276, 13.887], [3.773, 2.37, 16.51], [6.055, 5.871, 16.614], [10.236, -0.098, 14.768], [7.05, 6.088, 13.233], [5.795, 5.86, 14.746], [2.123, 9.261, 13.044], [9.426, 5.566, 19.864], [9.377, -0.076, 16.039], [0.526, 5.714, 18.006], [4.111, 0.08, 17.667], [2.183, 3.448, 15.981], [5.18, 9.867, 15.457], [2.1, 5.821, 13.34], [2.075, 3.92, 17.875], [2.876, 9.088, 17.984], [9.297, 9.135, 19.595], [1.144, 1.902, 15.594], [2.342, 8.35, 16.356], [8.408, 9.259, 15.811], [5.213, 1.214, 16.052], [6.574, 9.072, 19.498], [2.2, 0.064, 14.015], [2.136, 7.024, 14.834], [1.807, 7.579, 18.973], [6.286, 5.602, 19.37]]}, "run_times": ["melt and quench of 2 cells with the learned potential PET-MAD, 64 runs (169 atoms): 2,091 to 5,476 s each on 4 vCPUs (AMD EPYC, Intel Xeon).", "r²SCAN relaxation, 128 runs (169 atoms): 141 to 1,250 s each on 16 vCPUs (AMD EPYC, Intel Xeon).", "HSE06 single point, 4 runs (169 atoms): 439 to 1,078 s each on 16 vCPUs (AMD EPYC, Intel Xeon)."]}